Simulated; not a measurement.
{"subject": "Diffusion of Ga along the Σ9 (114)[1-10] symmetric tilt boundary of Mo (bcc)", "series": ["Solutes and the host's own atoms diffusing along the Σ9 (114)[1-10] symmetric tilt boundary of Mo (bcc), in which the moving element changes", "Diffusion of Ga along grain boundaries of Mo (bcc), in which the boundary changes", "Diffusion of Ga along the Σ9 (114)[1-10] symmetric tilt boundary of metals, in which the host changes"], "method": "Plane-wave PAW r²SCAN, at a cutoff of 450 eV, with no spin–orbit coupling, zero-point energy, tunnelling or entropy. The periodic cell has 144 sites and one defect, 8.9 Å from its images. Its size is fixed, as are the atoms at its second boundary, 13.6 Å away. The perfect crystal's cell has 128 sites, and meshes that are about as dense. A learned potential proposed the defect's forms and the hops between them, some of several atoms at once, within about 4.5 Å of the boundary. An optimiser of ours then relaxed on r²SCAN's forces the forms that might be lowest, and the forms and saddles of the lowest routes, aiming at 0.03 eV/Å, on 5 k-points and with a Gaussian smearing of 0.25 eV. Those runs had no spin. It passed by those of the host's hops that the potential, corrected by the case's DFT results, put about 0.3 eV or more under their route's top. Hops in which atoms pass from site to site in a ring round the cell were left out. Each relaxed hop was traced from end to end, in steps that move no atom by more than about 1 Å, so a short one may have no points but its ends and its top. No frequencies were calculated. Each energy is a single point on 24 k-points, with a search for lower electronic states, extrapolated from a smearing of 0.15 eV. There the program solves a few k-points and interpolates to the rest, and the search's trials take a coarser mesh. The other methods are such single points on r²SCAN's deciding structures, on 24 k-points, scaled to their own volume of Mo: PBEsol (300 eV, lengths × 0.9932) and RPBE (300 eV, lengths × 1.008). Lengths, charges and moments are r²SCAN's. A route is a chain of hops that carries Ga on without end, at least partly along the named direction, and its migration barrier is its highest point over that defect's lowest form. A guest and its vacancy or extra atom travel together, within about half the cell's width, so routes on which they part are left out. Each activation energy counts from the lowest state in its own cell, so where the boundary binds the mover it can have a higher one than the crystal and still carry more. An activation energy adds the cost of forming that defect from the lowest state of Ga in the same cell, with the host's atoms taken from or given to the perfect crystal.", "known_errors": "In random cases without a gap, a second search, twice as hard and on another potential, changed the easiest direction's value by 0.03 eV on average (2% of the mean value), and by over 0.1 eV in 4 of 32, and the other direction's by 0.02 eV on average (1% of the mean value), and by over 0.1 eV in 3 of 32. In tests, mostly of metals' grain boundaries, a new search in a cell of about twice the area changed the easiest direction's value by 0.15 eV on average (8% of the mean value), and by over 0.1 eV in 7 of 12, and the other direction's by 0.13 eV on average (6% of the mean value), and by over 0.1 eV in 3 of 11. One ordered boundary or interface at 0 K isn't a real one, which is more disordered and has many routes.", "lab_check": "This sort missed its lab check, of activation energies in metals. Differences between guests in one metal were off by 0.41 eV, or 148% of their measured size. Differences between metals' self-diffusion were off by 0.50 eV, or 54% of their measured size. Most guests' measurements are of the triple product, which includes segregation, and were compared with the route's top over the guest in the perfect crystal. The median of three of our higher-energy boundaries stood for a polycrystal. Each was taken in its easiest direction, though a real polycrystal needs the harder ones too.", "clean_boundary": {"method": "r²SCAN", "crystal": "bcc", "sigma": 9, "disorientation_deg": 38.94, "energy_J_m2": 2.092, "excess_volume_A": 0.28, "work_of_separation_J_m2": 4.62, "roomiest_hole_radius_A": 2.16, "roomiest_hole_radius_in_the_bulk_A": 1.76, "repeat_in_coincidence_cells": 1, "found_by": "A search of 4,079 trials on interatomic potentials, ranked by the learned PET-MAD, varied the grains' slide, the boundary's number of atoms and its repeat, at the crystal's composition. r²SCAN relaxed the lowest candidates, and this is the lowest of those that ended soundly, or the simplest that ties with it."}, "in_the_perfect_crystal": [{"defect": "Ga on a site", "searched": {"PET-MAD": {"starts": 5, "forms": 1}, "r²SCAN": {"forms": 1}}, "forms": [{"form": "A", "Ga": {"neighbours_A": {"Mo": [2.76, 2.76, 2.76, 2.76, 2.76, 2.76, 2.76, 2.76, 3.11, 3.11, 3.11, 3.11, 3.11, 3.11]}, "next_atom_beyond_those_A": 4.46, "Voronoi_volume_A3": 15.9, "from_the_nearest_Mo_site_A": 0.0, "Bader_charge_e": -0.21}, "over_the_lowest_form_eV": {"r²SCAN": 0.0}}], "lowest_form_over_the_lowest_state_of_Ga_here_eV": {"r²SCAN": 0.0, "PBEsol": 0.0, "RPBE": 0.0}}, {"defect": "Ga in place of Mo, with one Mo vacancy", "searched": {"PET-MAD": {"starts": 25, "forms": 5, "paths": 8}, "r²SCAN": {"forms": 2, "paths": 2}}, "forms": [{"form": "A", "Ga": {"neighbours_A": {"Mo": [2.71, 2.71, 2.72, 2.8, 2.8, 2.8, 2.92, 3.0, 3.0, 3.0, 3.22, 3.22, 3.22]}, "next_atom_beyond_those_A": 4.29, "Voronoi_volume_A3": 17.7, "from_the_nearest_Mo_site_A": 0.19, "Bader_charge_e": -0.21}, "emptiest_Mo_site_before_it_was_emptied": {"neighbours_A": {"Mo": [2.73, 2.73, 2.73, 2.73, 2.73, 2.73, 2.73, 2.73, 3.15, 3.15, 3.15, 3.15, 3.15, 3.15]}, "next_atom_beyond_those_A": 4.46, "Voronoi_volume_A3": 15.6}, "nearest_atom_to_that_site_now_A": 2.54, "Ga_to_that_A": 2.54, "over_the_lowest_form_eV": {"r²SCAN": 0.0}}, {"form": "B", "Ga": {"neighbours_A": {"Mo": [2.75, 2.75, 2.75, 2.75, 2.77, 2.77, 2.77, 2.77, 3.1, 3.1, 3.1, 3.1, 3.14]}, "next_atom_beyond_those_A": 4.42, "Voronoi_volume_A3": 16.2, "from_the_nearest_Mo_site_A": 0.02, "Bader_charge_e": -0.3}, "emptiest_Mo_site_before_it_was_emptied": {"neighbours_A": {"Mo": [2.73, 2.73, 2.73, 2.73, 2.73, 2.73, 2.73, 2.73, 3.15, 3.15, 3.15, 3.15, 3.15, 3.15]}, "next_atom_beyond_those_A": 4.46, "Voronoi_volume_A3": 15.6}, "nearest_atom_to_that_site_now_A": 2.71, "Ga_to_that_A": 3.13, "over_the_lowest_form_eV": {"r²SCAN": 0.36}}], "lowest_form_over_the_lowest_state_of_Ga_here_eV": {"r²SCAN": 2.8, "PBEsol": 2.75, "RPBE": 2.51}, "main_hops": [{"hop": 1, "between_forms": ["A", "A"], "atoms_that_move_A": [["Ga", 2.35]], "Ga_at_the_top": {"neighbours_A": {"Mo": [2.65, 2.65, 2.65, 2.65, 2.65, 2.65]}, "next_atom_beyond_those_A": 3.4, "Voronoi_volume_A3": 19.3, "Bader_charge_e": -0.13}, "top_over_its_two_ends_eV": {"r²SCAN": [0.46, 0.46]}, "top_over_the_lowest_form_eV": {"r²SCAN": 0.46}}, {"hop": 2, "between_forms": ["A", "B"], "atoms_that_move_A": [["Mo", 2.69]], "Mo_at_the_top": {"neighbours_A": {"Mo": [2.64, 2.65, 2.66, 2.69, 2.69], "Ga": [2.68]}, "next_atom_beyond_those_A": 3.28, "Voronoi_volume_A3": 19.2, "Bader_charge_e": 0.14}, "top_over_its_two_ends_eV": {"r²SCAN": [1.51, 1.15]}, "top_over_the_lowest_form_eV": {"r²SCAN": 1.51}}], "lowest_route_in_any_direction": {"hops_in_a_repeat": 5, "repeat_A": 2.74, "highest_hop": 2, "migration_barrier_eV": {"r²SCAN": 1.51, "PBEsol": 1.4, "RPBE": 1.36}}}, {"defect": "Ga as an interstitial, or on a site beside an interstitial Mo atom", "not_calculated": "The learned potential put this defect's forms, and any routes that it found, over 1 eV above another's."}], "at_the_boundary": [{"defect": "Ga on a site", "searched": {"PET-MAD": {"starts": 28, "forms": 14}, "r²SCAN": {"forms": 2}}, "forms": [{"form": "A", "Ga": {"height_A": 0.09, "neighbours_A": {"Mo": [2.59, 2.61, 2.66, 2.66, 2.66, 2.66, 2.67, 2.87, 2.88, 2.99, 2.99]}, "next_atom_beyond_those_A": 4.23, "Voronoi_volume_A3": 14.8, "from_the_nearest_Mo_site_A": 0.06, "Bader_charge_e": -0.51}, "over_the_lowest_form_eV": {"r²SCAN": 0.0}}], "lowest_form_over_the_lowest_state_of_Ga_here_eV": {"r²SCAN": 0.0, "PBEsol": 0.0, "RPBE": 0.0}}, {"defect": "Ga in place of Mo, with one Mo vacancy", "searched": {"PET-MAD": {"starts": 284, "forms": 283, "paths": 508}, "r²SCAN": {"forms": 19, "paths": 11, "further_tops_looked_at": 9}}, "forms": [{"form": "A", "Ga": {"height_A": 0.1, "neighbours_A": {"Mo": [2.6, 2.61, 2.64, 2.64, 2.66, 2.66, 2.69, 2.83, 2.87, 2.95, 2.95]}, "next_atom_beyond_those_A": 4.23, "Voronoi_volume_A3": 14.7, "from_the_nearest_Mo_site_A": 0.08, "Bader_charge_e": -0.5}, "emptiest_Mo_site_before_it_was_emptied": {"height_A": 1.26, "neighbours_A": {"Mo": [2.64, 2.64, 2.67, 2.67, 2.67, 2.67, 2.73, 3.07, 3.14, 3.19, 3.19, 3.38, 3.38]}, "next_atom_beyond_those_A": 4.15, "Voronoi_volume_A3": 16.3}, "nearest_atom_to_that_site_now_A": 1.51, "Ga_to_that_A": 6.26, "host_atoms_well_off_their_sites": 1, "over_the_lowest_form_eV": {"r²SCAN": 0.0}}, {"form": "B", "Ga": {"height_A": 0.11, "neighbours_A": {"Mo": [2.58, 2.59, 2.66, 2.66, 2.66, 2.66, 2.67, 2.81, 2.82, 3.03, 3.04]}, "next_atom_beyond_those_A": 4.2, "Voronoi_volume_A3": 14.7, "from_the_nearest_Mo_site_A": 0.1, "Bader_charge_e": -0.47}, "emptiest_Mo_site_before_it_was_emptied": {"height_A": 0.08, "neighbours_A": {"Mo": [2.55, 2.6, 2.64, 2.67, 2.67, 2.67, 2.67, 2.96, 2.97, 3.07, 3.07]}, "next_atom_beyond_those_A": 4.21, "Voronoi_volume_A3": 15.1}, "nearest_atom_to_that_site_now_A": 2.26, "Ga_to_that_A": 4.45, "over_the_lowest_form_eV": {"r²SCAN": 0.01}}, {"form": "C", "Ga": {"height_A": 0.1, "neighbours_A": {"Mo": [2.56, 2.6, 2.64, 2.64, 2.66, 2.66, 2.67, 2.82, 2.85, 2.98, 3.0]}, "next_atom_beyond_those_A": 4.16, "Voronoi_volume_A3": 14.6, "from_the_nearest_Mo_site_A": 0.11, "Bader_charge_e": -0.48}, "emptiest_Mo_site_before_it_was_emptied": {"height_A": 0.08, "neighbours_A": {"Mo": [2.55, 2.6, 2.64, 2.67, 2.67, 2.67, 2.67, 2.96, 2.97, 3.07, 3.07]}, "next_atom_beyond_those_A": 4.21, "Voronoi_volume_A3": 15.1}, "nearest_atom_to_that_site_now_A": 2.17, "Ga_to_that_A": 5.13, "over_the_lowest_form_eV": {"r²SCAN": 0.01}}, {"form": "D", "Ga": {"height_A": 1.45, "neighbours_A": {"Mo": [2.6, 2.61, 2.61, 2.67, 2.72, 2.82, 2.82, 2.86, 3.03, 3.15, 3.39]}, "next_atom_beyond_those_A": 3.75, "Voronoi_volume_A3": 16.7, "from_the_nearest_Mo_site_A": 0.18, "Bader_charge_e": -0.44}, "emptiest_Mo_site_before_it_was_emptied": {"height_A": 0.08, "neighbours_A": {"Mo": [2.55, 2.6, 2.64, 2.67, 2.67, 2.67, 2.67, 2.96, 2.97, 3.07, 3.07]}, "next_atom_beyond_those_A": 4.21, "Voronoi_volume_A3": 15.1}, "nearest_atom_to_that_site_now_A": 2.24, "Ga_to_that_A": 2.53, "over_the_lowest_form_eV": {"r²SCAN": 0.3}}, {"form": "E", "Ga": {"height_A": 0.2, "neighbours_A": {"Mo": [2.58, 2.58, 2.6, 2.65, 2.65, 2.74, 2.75, 2.9, 2.96, 3.09]}, "next_atom_beyond_those_A": 3.95, "Voronoi_volume_A3": 16.2, "from_the_nearest_Mo_site_A": 0.18, "Bader_charge_e": -0.5}, "emptiest_Mo_site_before_it_was_emptied": {"height_A": 1.47, "neighbours_A": {"Mo": [2.63, 2.64, 2.67, 2.67, 2.68, 2.68, 2.73, 2.85, 3.07, 3.17, 3.17, 3.29, 3.29]}, "next_atom_beyond_those_A": 4.32, "Voronoi_volume_A3": 15.7}, "nearest_atom_to_that_site_now_A": 2.4, "Ga_to_that_A": 2.54, "over_the_lowest_form_eV": {"r²SCAN": 0.32}}, {"form": "F", "Ga": {"height_A": 1.55, "neighbours_A": {"Mo": [2.54, 2.59, 2.59, 2.67, 2.69, 2.7, 2.71, 2.89, 2.94, 2.98]}, "next_atom_beyond_those_A": 3.71, "Voronoi_volume_A3": 15.6, "from_the_nearest_Mo_site_A": 0.2, "Bader_charge_e": -0.46}, "emptiest_Mo_site_before_it_was_emptied": {"height_A": 1.47, "neighbours_A": {"Mo": [2.63, 2.64, 2.67, 2.67, 2.68, 2.68, 2.73, 2.85, 3.07, 3.17, 3.17, 3.29, 3.29]}, "next_atom_beyond_those_A": 4.32, "Voronoi_volume_A3": 15.7}, "nearest_atom_to_that_site_now_A": 1.66, "Ga_to_that_A": 5.1, "host_atoms_well_off_their_sites": 1, "over_the_lowest_form_eV": {"r²SCAN": 0.34}}, {"form": "G", "Ga": {"height_A": 1.34, "neighbours_A": {"Mo": [2.77, 2.77, 2.81, 2.88, 2.88, 2.91, 2.92, 2.92, 2.92]}, "next_atom_beyond_those_A": 3.45, "Voronoi_volume_A3": 19.6, "from_the_nearest_Mo_site_A": 1.32, "Bader_charge_e": -0.19}, "emptiest_Mo_site_before_it_was_emptied": {"height_A": 2.09, "neighbours_A": {"Mo": [2.6, 2.64, 2.72, 2.73, 2.73, 2.8, 2.89, 2.89, 3.12, 3.12, 3.16, 3.17, 3.17]}, "next_atom_beyond_those_A": 4.03, "Voronoi_volume_A3": 16.2}, "nearest_atom_to_that_site_now_A": 1.46, "Ga_to_that_A": 1.46, "over_the_lowest_form_eV": {"r²SCAN": 0.42}}, {"form": "H", "Ga": {"height_A": 1.54, "neighbours_A": {"Mo": [2.56, 2.61, 2.61, 2.68, 2.68, 2.69, 2.78, 2.86, 2.94, 2.99, 2.99]}, "next_atom_beyond_those_A": 3.73, "Voronoi_volume_A3": 15.2, "from_the_nearest_Mo_site_A": 0.19, "Bader_charge_e": -0.41}, "emptiest_Mo_site_before_it_was_emptied": {"height_A": 0.08, "neighbours_A": {"Mo": [2.55, 2.6, 2.64, 2.67, 2.67, 2.67, 2.67, 2.96, 2.97, 3.07, 3.07]}, "next_atom_beyond_those_A": 4.21, "Voronoi_volume_A3": 15.1}, "nearest_atom_to_that_site_now_A": 2.26, "Ga_to_that_A": 4.63, "over_the_lowest_form_eV": {"r²SCAN": 0.53}}, {"form": "I", "Ga": {"height_A": 2.06, "neighbours_A": {"Mo": [2.63, 2.69, 2.71, 2.81, 2.82, 2.82, 3.02, 3.03, 3.08, 3.09, 3.12, 3.12, 3.15]}, "next_atom_beyond_those_A": 3.96, "Voronoi_volume_A3": 17.0, "from_the_nearest_Mo_site_A": 0.03, "Bader_charge_e": -0.25}, "emptiest_Mo_site_before_it_was_emptied": {"height_A": 1.47, "neighbours_A": {"Mo": [2.63, 2.64, 2.67, 2.67, 2.68, 2.68, 2.73, 2.85, 3.07, 3.17, 3.17, 3.29, 3.29]}, "next_atom_beyond_those_A": 4.32, "Voronoi_volume_A3": 15.7}, "nearest_atom_to_that_site_now_A": 1.69, "Ga_to_that_A": 5.17, "host_atoms_well_off_their_sites": 1, "over_the_lowest_form_eV": {"r²SCAN": 0.68}}, {"form": "J", "Ga": {"height_A": 2.09, "neighbours_A": {"Mo": [2.6, 2.67, 2.71, 2.76, 2.78, 2.87, 2.97, 2.99, 3.01, 3.04, 3.14, 3.15, 3.23]}, "next_atom_beyond_those_A": 4.01, "Voronoi_volume_A3": 16.7, "from_the_nearest_Mo_site_A": 0.07, "Bader_charge_e": -0.26}, "emptiest_Mo_site_before_it_was_emptied": {"height_A": 0.08, "neighbours_A": {"Mo": [2.55, 2.6, 2.64, 2.67, 2.67, 2.67, 2.67, 2.96, 2.97, 3.07, 3.07]}, "next_atom_beyond_those_A": 4.21, "Voronoi_volume_A3": 15.1}, "nearest_atom_to_that_site_now_A": 2.16, "Ga_to_that_A": 4.23, "over_the_lowest_form_eV": {"r²SCAN": 0.78}}], "lowest_form_over_the_lowest_state_of_Ga_here_eV": {"r²SCAN": 1.59, "PBEsol": 1.53, "RPBE": 1.46}, "main_hops": [{"hop": 1, "between_forms": ["D", "E"], "atoms_that_move_A": [["Ga", 2.39]], "Ga_at_the_top": {"height_A": 0.79, "neighbours_A": {"Mo": [2.45, 2.5, 2.57, 2.74, 2.76]}, "next_atom_beyond_those_A": 3.06, "Voronoi_volume_A3": 17.7, "Bader_charge_e": -0.35}, "top_over_its_two_ends_eV": {"r²SCAN": [0.59, 0.57]}, "top_over_the_lowest_form_eV": {"r²SCAN": 0.89}}, {"hop": 2, "between_forms": ["one that isn't listed", "one that isn't listed"], "atoms_that_move_A": [["Mo", 2.37]], "Mo_at_the_top": {"height_A": 0.62, "neighbours_A": {"Mo": [2.38, 2.46, 2.62, 2.69, 2.84, 2.99]}, "next_atom_beyond_those_A": 3.16, "Voronoi_volume_A3": 17.8, "Bader_charge_e": -0.07}, "top_over_the_lowest_form_eV": {"r²SCAN": 1.18}}, {"hop": 3, "between_forms": ["F", "H"], "atoms_that_move_A": [["Mo", 2.3], ["Mo", 1.2]], "Mo_at_the_top": {"height_A": 0.88, "neighbours_A": {"Mo": [2.44, 2.44, 2.59, 2.79, 2.81, 3.03, 3.04]}, "next_atom_beyond_those_A": 3.17, "Voronoi_volume_A3": 17.5, "Bader_charge_e": -0.11}, "top_over_its_two_ends_eV": {"r²SCAN": [0.9, 0.72]}, "top_over_the_lowest_form_eV": {"r²SCAN": 1.25}}, {"hop": 4, "between_forms": ["G", "J"], "atoms_that_move_A": [["Mo", 2.3], ["Ga", 1.4]], "Ga_at_the_top": {"height_A": 1.93, "neighbours_A": {"Mo": [2.62, 2.68, 2.87, 2.9, 2.93, 2.95, 2.95, 2.98, 3.09, 3.17, 3.26, 3.33, 3.37]}, "next_atom_beyond_those_A": 3.83, "Voronoi_volume_A3": 18.4, "Bader_charge_e": -0.2}, "top_over_its_two_ends_eV": {"r²SCAN": [1.23, 0.86]}, "top_over_the_lowest_form_eV": {"r²SCAN": 1.64}}, {"hop": 5, "between_forms": ["J", "I"], "atoms_that_move_A": [["Mo", 2.31], ["Mo", 1.19]], "Mo_at_the_top": {"height_A": 0.82, "neighbours_A": {"Mo": [2.39, 2.48, 2.61, 2.69, 2.86, 3.01]}, "next_atom_beyond_those_A": 3.15, "Voronoi_volume_A3": 17.7, "Bader_charge_e": -0.12}, "top_over_its_two_ends_eV": {"r²SCAN": [0.97, 1.07]}, "top_over_the_lowest_form_eV": {"r²SCAN": 1.75}}], "lowest_route_along_[1-10]": {"hops_in_a_repeat": 14, "repeat_A": {"[1-10]": 4.46, "[22-1]": 0.0}, "highest_hop": 3, "migration_barrier_eV": {"r²SCAN": 1.25, "PBEsol": 1.17, "RPBE": 1.15}}, "lowest_route_along_[22-1]": {"hops_in_a_repeat": 17, "repeat_A": {"[1-10]": 2.23, "[22-1]": 4.73}, "highest_hop": 5, "migration_barrier_eV": {"r²SCAN": 1.75, "PBEsol": 1.65, "RPBE": 1.54}}}, {"defect": "Ga as an interstitial, or on a site beside an interstitial Mo atom", "searched": {"PET-MAD": {"starts": 192, "forms": 96, "paths": 1255}, "r²SCAN": {"forms": 18, "paths": 9, "further_tops_looked_at": 148}}, "forms": [{"form": "A", "Ga": {"height_A": 0.09, "neighbours_A": {"Mo": [2.48, 2.49, 2.49, 2.5, 2.52, 2.52, 2.72, 2.94]}, "next_atom_beyond_those_A": 3.41, "Voronoi_volume_A3": 14.7, "from_the_nearest_Mo_site_A": 1.66, "Bader_charge_e": -0.46}, "host_atoms_well_off_their_sites": 1, "over_the_lowest_form_eV": {"r²SCAN": 0.0}}, {"form": "B", "Ga": {"height_A": 0.1, "neighbours_A": {"Mo": [2.48, 2.49, 2.49, 2.5, 2.52, 2.52, 2.72, 2.94]}, "next_atom_beyond_those_A": 3.42, "Voronoi_volume_A3": 14.6, "from_the_nearest_Mo_site_A": 1.65, "Bader_charge_e": -0.46}, "host_atoms_well_off_their_sites": 1, "over_the_lowest_form_eV": {"r²SCAN": 0.02}}, {"form": "C", "Ga": {"height_A": 0.53, "neighbours_A": {"Mo": [2.41, 2.46, 2.58, 2.67, 2.67, 2.72, 2.79, 2.91, 2.91]}, "next_atom_beyond_those_A": 3.26, "Voronoi_volume_A3": 15.1, "from_the_nearest_Mo_site_A": 1.67, "Bader_charge_e": -0.44}, "host_atoms_well_off_their_sites": 1, "over_the_lowest_form_eV": {"r²SCAN": 0.53}}, {"form": "D", "Ga": {"height_A": 1.35, "neighbours_A": {"Mo": [2.34, 2.41, 2.55, 2.55, 2.62, 2.68, 2.72, 2.99, 3.0]}, "next_atom_beyond_those_A": 3.38, "Voronoi_volume_A3": 14.7, "from_the_nearest_Mo_site_A": 1.05, "Bader_charge_e": -0.41}, "Mo_atom_farthest_off_a_site": {"height_A": 0.97, "neighbours_A": {"Ga": [2.34], "Mo": [2.53, 2.55, 2.56, 2.64, 2.75, 2.91]}, "next_atom_beyond_those_A": 3.12, "Voronoi_volume_A3": 15.5, "from_the_nearest_Mo_site_A": 1.29}, "Ga_to_that_A": 2.34, "host_atoms_well_off_their_sites": 1, "over_the_lowest_form_eV": {"r²SCAN": 0.76}}, {"form": "E", "Ga": {"height_A": 1.51, "neighbours_A": {"Mo": [2.6, 2.66, 2.66, 2.72, 2.75, 2.75, 2.82, 3.02, 3.02, 3.08, 3.08, 3.08]}, "next_atom_beyond_those_A": 3.83, "Voronoi_volume_A3": 16.4, "from_the_nearest_Mo_site_A": 0.26, "Bader_charge_e": -0.35}, "Mo_atom_farthest_off_a_site": {"height_A": 0.12, "neighbours_A": {"Mo": [2.41, 2.51, 2.54, 2.63, 2.72, 2.78, 2.81], "Ga": [3.02]}, "next_atom_beyond_those_A": 3.26, "Voronoi_volume_A3": 15.8, "from_the_nearest_Mo_site_A": 1.22}, "Ga_to_that_A": 3.02, "host_atoms_well_off_their_sites": 2, "over_the_lowest_form_eV": {"r²SCAN": 0.87}}, {"form": "F", "Ga": {"height_A": 1.5, "neighbours_A": {"Mo": [2.64, 2.66, 2.66, 2.74, 2.74, 2.76, 2.77, 2.97, 2.97, 2.97, 3.0]}, "next_atom_beyond_those_A": 3.57, "Voronoi_volume_A3": 16.3, "from_the_nearest_Mo_site_A": 0.08, "Bader_charge_e": -0.35}, "Mo_atom_farthest_off_a_site": {"height_A": 0.65, "neighbours_A": {"Mo": [2.35, 2.48, 2.55, 2.66, 2.66, 2.83, 2.94, 2.94, 2.95]}, "next_atom_beyond_those_A": 3.15, "Voronoi_volume_A3": 15.1, "from_the_nearest_Mo_site_A": 1.58}, "Ga_to_that_A": 4.75, "host_atoms_well_off_their_sites": 2, "over_the_lowest_form_eV": {"r²SCAN": 0.95}}, {"form": "G", "Ga": {"height_A": 1.5, "neighbours_A": {"Mo": [2.65, 2.68, 2.68, 2.72, 2.73, 2.73, 2.78, 2.91, 2.91, 2.93, 3.07]}, "next_atom_beyond_those_A": 3.71, "Voronoi_volume_A3": 16.2, "from_the_nearest_Mo_site_A": 0.17, "Bader_charge_e": -0.39}, "Mo_atom_farthest_off_a_site": {"height_A": 0.95, "neighbours_A": {"Mo": [2.27, 2.5, 2.58, 2.58, 2.68, 2.73, 2.83]}, "next_atom_beyond_those_A": 3.11, "Voronoi_volume_A3": 15.3, "from_the_nearest_Mo_site_A": 1.25}, "Ga_to_that_A": 5.62, "host_atoms_well_off_their_sites": 2, "over_the_lowest_form_eV": {"r²SCAN": 1.39}}], "lowest_form_over_the_lowest_state_of_Ga_here_eV": {"r²SCAN": 1.26, "PBEsol": 1.19, "RPBE": 1.11}, "main_hops": [{"hop": 1, "between_forms": ["D", "A"], "atoms_that_move_A": [["Ga", 2.05], ["Mo", 1.39]], "Ga_at_the_top": {"height_A": 0.99, "neighbours_A": {"Mo": [2.34, 2.39, 2.58, 2.64, 2.69, 2.79, 2.84]}, "next_atom_beyond_those_A": 2.96, "Voronoi_volume_A3": 15.3, "Bader_charge_e": -0.31}, "top_over_its_two_ends_eV": {"r²SCAN": [0.2, 0.96]}, "top_over_the_lowest_form_eV": {"r²SCAN": 0.96}}, {"hop": 2, "between_forms": ["E", "C"], "atoms_that_move_A": [["Mo", 2.39], ["Ga", 1.9], ["Mo", 1.32]], "Ga_at_the_top": {"height_A": 1.53, "neighbours_A": {"Mo": [2.6, 2.62, 2.7, 2.71, 2.72, 2.72, 2.77, 2.81, 2.92, 3.15]}, "next_atom_beyond_those_A": 3.46, "Voronoi_volume_A3": 16.1, "Bader_charge_e": -0.37}, "top_over_its_two_ends_eV": {"r²SCAN": [0.58, 0.91]}, "top_over_the_lowest_form_eV": {"r²SCAN": 1.45}}, {"hop": 3, "between_forms": ["G", "F"], "atoms_that_move_A": [["Mo", 1.42], ["Mo", 1.36]], "Mo_at_the_top": {"height_A": 1.22, "neighbours_A": {"Mo": [2.37, 2.61, 2.69, 2.69, 2.7, 2.8, 2.8, 3.03, 3.04]}, "next_atom_beyond_those_A": 3.17, "Voronoi_volume_A3": 15.9, "Bader_charge_e": -0.12}, "top_over_its_two_ends_eV": {"r²SCAN": [0.45, 0.89]}, "top_over_the_lowest_form_eV": {"r²SCAN": 1.84}}], "lowest_route_along_[1-10]": {"hops_in_a_repeat": 3, "repeat_A": {"[1-10]": 4.46, "[22-1]": 0.0}, "highest_hop": 1, "migration_barrier_eV": {"r²SCAN": 0.96, "PBEsol": 0.97, "RPBE": 0.92}}, "lowest_route_along_[22-1]": {"hops_in_a_repeat": 10, "repeat_A": {"[1-10]": 2.23, "[22-1]": 4.73}, "highest_hop": 3, "migration_barrier_eV": {"r²SCAN": 1.84, "PBEsol": 1.82, "RPBE": 1.75}}}], "result": {"in the perfect crystal": {"carried_in_r²SCAN_by": "Ga in place of Mo, with one Mo vacancy", "activation_energy_eV": {"r²SCAN": 4.32, "PBEsol": 4.14, "RPBE": 3.87}}, "along [1-10]": {"carried_in_r²SCAN_by": "Ga as an interstitial, or on a site beside an interstitial Mo atom", "activation_energy_eV": {"r²SCAN": 2.22, "PBEsol": 2.16, "RPBE": 2.02}}, "along [22-1]": {"carried_in_r²SCAN_by": "Ga as an interstitial, or on a site beside an interstitial Mo atom", "activation_energy_eV": {"r²SCAN": 3.1, "PBEsol": 3.01, "RPBE": 2.86}}, "segregation_energy_eV_negative_if_bound": {"r²SCAN": -0.81, "PBEsol": -0.73, "RPBE": -0.66}, "easiest_top_over_the_lowest_state_in_the_perfect_crystal_eV": {"r²SCAN": 1.4, "PBEsol": 1.43, "RPBE": 1.36}, "easiest_direction_less_the_perfect_crystal_eV": {"r²SCAN": -2.1, "PBEsol": -1.99, "RPBE": -1.85}, "agreement": "The methods agree on the sign. In r²SCAN, PBEsol and RPBE the activation energy is lower along the boundary. They span 0.25 eV, or 12% of the largest.", "with_the_segregation_energy_counted": {"about": "That difference plus the segregation energy is the change in the activation energy of the flux of Ga, while it's dilute and in equilibrium with the perfect crystal. A strongly bound one soon fills its sites, and then gains less.", "easiest_direction_less_the_perfect_crystal_eV": {"r²SCAN": -2.91, "PBEsol": -2.71, "RPBE": -2.51}, "agreement": "The methods agree on the sign. In r²SCAN, PBEsol and RPBE that flux has a lower activation energy along the boundary. They span 0.40 eV, or 14% of the largest."}, "log10_rates": {"about": "The common logarithm of (kT/h) exp(−E/kT), per second, with that activation energy as E. The prefactor is assumed, and entropies and correlation are left out, so it may be off by a few powers of ten.", "at_100_C": {"easiest direction": {"r²SCAN": -17.1, "PBEsol": -16.3, "RPBE": -14.4, "spread": 2.7}, "perfect crystal": {"r²SCAN": -45.5, "PBEsol": -43.0, "RPBE": -39.4, "spread": 6.1}}, "at_400_C": {"easiest direction": {"r²SCAN": -3.5, "PBEsol": -3.0, "RPBE": -2.0, "spread": 1.5}, "perfect crystal": {"r²SCAN": -19.2, "PBEsol": -17.8, "RPBE": -15.8, "spread": 3.4}}}}, "structures": {"of": "Ga as an interstitial, or on a site beside an interstitial Mo atom, at the boundary, relaxed in r²SCAN", "cell_A": [[8.9117, 0.0, 0.0], [0.0, 9.4523, 0.0], [0.0, 0.0, 27.2938]], "boundary_at_z_A": 13.65, "symbols": "Mo Mo Mo Mo Mo Mo Mo Mo Mo Mo Mo Mo Mo Mo Mo Mo Mo Mo Mo Mo Mo Mo Mo Mo Mo Mo Mo Mo Mo Mo Mo Mo Mo Mo Mo Mo Mo Mo Mo Mo Mo Mo Mo Mo Mo Mo Mo Mo Mo Mo Mo Mo Mo Mo Mo Mo Mo Mo Mo Mo Mo Mo Mo Mo Mo Mo Mo Mo Mo Mo Mo Mo Mo Mo Mo Mo Mo Mo Mo Mo Mo Mo Mo Mo Mo Mo Mo Mo Mo Mo Mo Mo Mo Mo Mo Mo Mo Mo Mo Mo Mo Mo Mo Mo Mo Mo Mo Mo Mo Mo Mo Mo Mo Mo Mo Mo Mo Mo Mo Mo Mo Mo Mo Mo Mo Mo Mo Mo Mo Mo Mo Mo Mo Mo Mo Mo Mo Mo Mo Mo Mo Mo Mo Mo Ga", "lowest_form_A": [[1.11, 3.7, 0.08], [1.11, 1.07, 0.3], [-1.11, 3.19, 1.47], [3.34, 0.53, 25.36], [-1.11, 3.08, 26.03], [5.57, 3.7, 0.08], [5.57, 1.07, 0.3], [3.34, 3.19, 1.47], [7.8, 0.53, 25.36], [3.34, 3.08, 26.03], [3.34, 8.43, 0.08], [3.34, 5.8, 0.3], [1.11, 7.92, 1.47], [5.57, 5.26, 25.36], [1.11, 7.8, 26.03], [7.8, 8.43, 0.08], [7.8, 5.8, 0.3], [5.57, 7.92, 1.47], [10.03, 5.26, 25.36], [5.57, 7.8, 26.03], [3.34, 0.62, 2.08], [1.12, 2.65, 2.84], [1.12, 0.06, 3.54], [3.35, 2.12, 4.33], [1.12, 4.24, 5.02], [1.12, 1.62, 5.78], [-1.11, 3.72, 6.5], [3.35, 1.08, 7.29], [1.12, 3.19, 7.98], [1.12, 0.57, 8.71], [-1.11, 2.68, 9.46], [3.36, 0.03, 10.24], [1.13, 2.16, 10.96], [-1.12, 4.15, 11.66], [3.37, 1.64, 12.37], [1.14, 1.03, 13.74], [1.11, 3.63, 14.01], [3.36, 1.54, 15.14], [-1.13, 4.09, 15.8], [1.12, 2.07, 16.56], [1.11, 4.64, 17.27], [-1.12, 2.6, 18.04], [1.11, 0.49, 18.79], [1.12, 3.1, 19.5], [3.34, 0.99, 20.21], [-1.12, 3.63, 21.0], [1.11, 1.53, 21.72], [1.11, 4.14, 22.45], [3.34, 2.02, 23.16], [-1.11, 4.68, 23.95], [1.12, 2.56, 24.67], [7.8, 0.62, 2.07], [5.57, 2.66, 2.84], [5.57, 0.06, 3.54], [7.8, 2.12, 4.32], [5.57, 4.24, 5.03], [5.57, 1.62, 5.78], [3.35, 3.72, 6.5], [7.8, 1.08, 7.28], [5.57, 3.19, 8.0], [5.57, 0.57, 8.72], [3.35, 2.68, 9.47], [7.8, 0.04, 10.21], [5.58, 2.15, 10.97], [3.36, 4.18, 11.74], [7.86, 1.64, 12.36], [5.65, 1.1, 13.74], [5.54, 3.7, 13.97], [7.84, 1.57, 15.14], [3.34, 4.1, 15.72], [5.57, 2.07, 16.54], [5.55, 4.66, 17.24], [3.34, 2.6, 18.03], [5.56, 0.48, 18.77], [5.56, 3.1, 19.49], [7.79, 0.99, 20.22], [3.34, 3.63, 21.0], [5.57, 1.52, 21.71], [5.57, 4.14, 22.45], [7.8, 2.02, 23.17], [3.34, 4.68, 23.95], [5.57, 2.56, 24.66], [5.57, 5.35, 2.08], [3.34, 7.38, 2.85], [3.34, 4.78, 3.54], [5.57, 6.85, 4.33], [3.34, 8.97, 5.03], [3.35, 6.34, 5.79], [1.12, 8.45, 6.49], [5.57, 5.8, 7.29], [3.35, 7.92, 7.99], [3.35, 5.29, 8.76], [1.12, 7.38, 9.44], [5.56, 4.73, 10.24], [3.34, 6.87, 10.97], [1.07, 8.95, 11.5], [5.59, 6.3, 12.34], [3.3, 5.82, 13.72], [4.23, 8.42, 13.73], [5.57, 6.25, 15.14], [1.06, 8.9, 15.98], [3.34, 6.81, 16.51], [3.35, 9.4, 17.27], [1.11, 7.31, 18.06], [3.34, 5.2, 18.71], [3.34, 7.82, 19.5], [5.56, 5.72, 20.21], [1.11, 8.36, 21.01], [3.34, 6.24, 21.7], [3.34, 8.87, 22.45], [5.57, 6.75, 23.17], [1.11, 9.41, 23.96], [3.34, 7.28, 24.66], [10.03, 5.35, 2.08], [7.8, 7.38, 2.85], [7.8, 4.78, 3.54], [10.03, 6.85, 4.33], [7.8, 8.97, 5.02], [7.8, 6.34, 5.78], [5.57, 8.45, 6.5], [10.03, 5.8, 7.28], [7.8, 7.91, 7.97], [7.79, 5.28, 8.73], [5.58, 7.39, 9.46], [10.03, 4.71, 10.2], [7.79, 6.85, 10.93], [5.66, 8.93, 11.61], [9.95, 6.17, 12.27], [7.78, 5.7, 13.72], [7.72, 8.31, 13.88], [9.94, 6.16, 15.21], [5.64, 8.87, 15.87], [7.78, 6.78, 16.56], [7.79, 9.41, 17.28], [5.57, 7.31, 18.04], [7.79, 5.19, 18.74], [7.79, 7.82, 19.51], [10.03, 5.71, 20.21], [5.56, 8.36, 21.0], [7.8, 6.24, 21.7], [7.79, 8.87, 22.45], [10.02, 6.75, 23.17], [5.57, 9.41, 23.95], [7.8, 7.28, 24.66], [1.73, 8.04, 13.74]], "top_of_the_easiest_route_A": [[1.11, 3.7, 0.08], [1.11, 1.07, 0.3], [-1.11, 3.19, 1.47], [3.34, 0.53, 25.36], [-1.11, 3.08, 26.03], [5.57, 3.7, 0.08], [5.57, 1.07, 0.3], [3.34, 3.19, 1.47], [7.8, 0.53, 25.36], [3.34, 3.08, 26.03], [3.34, 8.43, 0.08], [3.34, 5.8, 0.3], [1.11, 7.92, 1.47], [5.57, 5.26, 25.36], [1.11, 7.8, 26.03], [7.8, 8.43, 0.08], [7.8, 5.8, 0.3], [5.57, 7.92, 1.47], [10.03, 5.26, 25.36], [5.57, 7.8, 26.03], [3.36, 0.63, 2.07], [1.14, 2.66, 2.84], [1.15, 0.06, 3.54], [3.4, 2.13, 4.33], [1.18, 4.26, 5.02], [1.18, 1.63, 5.78], [-1.03, 3.74, 6.5], [3.43, 1.09, 7.28], [1.21, 3.21, 7.98], [1.21, 0.57, 8.74], [-0.99, 2.7, 9.45], [3.46, 0.03, 10.22], [1.25, 2.13, 10.9], [-0.98, 4.2, 11.64], [3.46, 1.55, 12.33], [1.08, 1.04, 13.75], [1.94, 3.77, 12.92], [3.26, 1.54, 15.11], [-1.46, 4.15, 16.0], [1.0, 1.98, 16.64], [1.0, 4.63, 17.29], [-1.25, 2.56, 18.1], [1.02, 0.43, 18.74], [1.02, 3.08, 19.52], [3.26, 0.96, 20.21], [-1.18, 3.62, 21.01], [1.06, 1.5, 21.7], [1.07, 4.13, 22.46], [3.3, 2.01, 23.17], [-1.14, 4.68, 23.96], [1.1, 2.55, 24.66], [7.82, 0.63, 2.08], [5.6, 2.66, 2.84], [5.61, 0.06, 3.54], [7.85, 2.13, 4.33], [5.63, 4.26, 5.02], [5.64, 1.63, 5.78], [3.42, 3.74, 6.49], [7.89, 1.1, 7.29], [5.68, 3.21, 7.97], [5.68, 0.58, 8.74], [3.48, 2.68, 9.41], [7.9, 0.05, 10.26], [5.71, 2.15, 10.96], [3.73, 4.26, 11.51], [7.88, 1.66, 12.38], [5.59, 1.01, 13.72], [5.41, 3.62, 13.98], [7.67, 1.48, 15.19], [3.22, 4.11, 15.79], [5.42, 2.02, 16.55], [5.39, 4.66, 17.29], [3.24, 2.56, 18.04], [5.47, 0.44, 18.74], [5.47, 3.07, 19.51], [7.72, 0.96, 20.21], [3.27, 3.61, 21.0], [5.51, 1.5, 21.71], [5.52, 4.13, 22.46], [7.76, 2.01, 23.17], [3.32, 4.68, 23.95], [5.56, 2.55, 24.66], [5.59, 5.35, 2.07], [3.37, 7.39, 2.85], [3.38, 4.79, 3.54], [5.62, 6.86, 4.32], [3.4, 8.98, 5.03], [3.41, 6.36, 5.78], [1.2, 8.47, 6.5], [5.66, 5.83, 7.26], [3.44, 7.94, 7.99], [3.46, 5.32, 8.72], [1.22, 7.43, 9.46], [5.76, 4.8, 10.18], [3.47, 6.93, 10.96], [1.2, 8.95, 11.7], [5.72, 6.38, 12.36], [3.4, 5.82, 13.72], [3.27, 8.42, 14.04], [5.51, 6.28, 15.11], [1.02, 8.8, 15.73], [3.24, 6.77, 16.53], [3.24, 9.36, 17.24], [1.01, 7.29, 18.02], [3.23, 5.18, 18.76], [3.25, 7.8, 19.49], [5.49, 5.7, 20.22], [1.05, 8.34, 21.0], [3.28, 6.23, 21.71], [3.3, 8.86, 22.45], [5.53, 6.74, 23.17], [1.09, 9.4, 23.95], [3.33, 7.28, 24.67], [10.05, 5.35, 2.07], [7.83, 7.39, 2.85], [7.84, 4.79, 3.54], [10.08, 6.86, 4.32], [7.86, 8.98, 5.03], [7.87, 6.36, 5.79], [5.65, 8.47, 6.5], [10.12, 5.83, 7.27], [7.9, 7.94, 8.0], [7.92, 5.32, 8.73], [5.69, 7.44, 9.46], [10.16, 4.8, 10.21], [7.93, 6.91, 10.97], [5.69, 8.92, 11.68], [10.12, 6.43, 12.37], [7.83, 5.68, 13.74], [7.78, 8.31, 13.94], [9.96, 6.2, 15.14], [5.47, 8.82, 15.76], [7.69, 6.78, 16.55], [7.69, 9.35, 17.24], [5.47, 7.3, 18.03], [7.7, 5.19, 18.8], [7.72, 7.8, 19.5], [9.95, 5.7, 20.21], [5.5, 8.34, 21.0], [7.74, 6.24, 21.72], [7.75, 8.86, 22.45], [9.99, 6.74, 23.16], [5.55, 9.4, 23.95], [7.78, 7.28, 24.67], [0.38, 3.48, 14.64]]}, "run_times": ["search for forms and paths on the learned potential PET-MAD, 42 runs (127 to 145 atoms): 2 to 3,498 s each on 8 vCPUs (AMD EPYC, AMD EPYC 9755, Intel Xeon).", "search for forms and paths on the learned potential PET-MAD, 3 runs (143 to 145 atoms): 65 to 6,867 s each on 16 vCPUs (AMD EPYC, AMD EPYC 9755).", "force constants on the learned potential PET-MAD, from which DFT's optimiser starts, 27 runs (143 to 145 atoms): 26 to 246 s each on 8 vCPUs (AMD EPYC, AMD EPYC 9755, Intel Xeon).", "r²SCAN relaxations of forms, paths and saddles in the DFT code, 43 runs (143 to 145 atoms): 13 to 301 s each on one H100.", "r²SCAN single point, with a search for lower electronic states, in the DFT code, 31 runs (127 to 145 atoms): 32 to 67 s each on one H100.", "PBEsol stresses of the perfect crystal, for its lattice, in the DFT code (1 atoms): 5 s on 16 vCPUs (AMD EPYC).", "PBEsol single point, with a search for lower electronic states, in the DFT code, 12 runs (127 to 145 atoms): 20 to 33 s each on one H100.", "RPBE stresses of the perfect crystal, for its lattice, in the DFT code (1 atoms): 4 s on 16 vCPUs (AMD EPYC).", "RPBE single point, with a search for lower electronic states, in the DFT code, 12 runs (127 to 145 atoms): 15 to 33 s each on one H100.", "r²SCAN single point, with a search for lower electronic states, in the DFT code (144 atoms): 53 s on one H200.", "PBEsol single point, with a search for lower electronic states, in the DFT code (144 atoms): 33 s on one H200.", "RPBE single point, with a search for lower electronic states, in the DFT code (144 atoms): 27 s on one H200.", "r²SCAN relaxations of forms, paths and saddles in the DFT code, 5 runs (127 to 128 atoms): 398 to 1,197 s each on 8 vCPUs (AMD EPYC 9755).", "r²SCAN single point, with a search for lower electronic states, in the DFT code (128 atoms): 265 s on 16 vCPUs (AMD EPYC).", "PBEsol single point, with a search for lower electronic states, in the DFT code (128 atoms): 143 s on 16 vCPUs (AMD EPYC).", "RPBE single point, with a search for lower electronic states, in the DFT code (128 atoms): 108 s on 16 vCPUs (AMD EPYC)."]}